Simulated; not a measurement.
{"formula": "Sr2AlGeP", "space_group": "P2_1/m", "property": "surface energy and band edges", "of": {"face": "(0 0 1)", "termination": "Sr, with Ge at 0.86 Å beneath it as cut"}, "method": {"name": "r²SCAN+rVV10 on a slab, with HSE06 for the band edges that are marked so", "program": "dft", "known_error": "In our tests on ten faces, ionisation energies were on average 0.4 eV off in HSE06 and 0.8 in r²SCAN, and up to 1.1 and 1.7 too low (MgO), and seven faces' affinities 0.3 and 0.4 eV off on average, and up to 0.9 and 1.2; the surface energy is untested."}, "notes": ["The cut breaks 12.5 Sr–Ge (3.39 Å) bonds per nm², for the two new faces together.", "The slab is bare and stoichiometric. A learned potential (PET-OMat) chose its cut and starting positions, from which r²SCAN+rVV10 relaxed it, with its middle held. A reconstruction may have been missed."], "caution": "The crystal's structure or ground state is in some doubt; see the notes after the results.", "values": {"surface_energy_J_per_m2": 0.71, "ionisation_energy_eV": 2.09, "electron_affinity_eV": 1.68, "ionisation_energy_hse06_eV": 2.17, "electron_affinity_hse06_eV": 1.49, "gap_at_face_eV": 0.41, "tensile_surface_stress_averaged_over_directions_N_per_m": -0.3, "outer_atoms_move_out_from_slab_middle_A": {"Sr": -0.2}}, "structure": {"cell": {"a": 7.521, "b": 4.246, "c": 9.296, "beta": 107.16}, "sites": [["Sr", "2e", 0.176, 0.25, 0.4004], ["Sr", "2e", 0.2295, 0.25, 0.9625], ["Al", "2e", 0.5078, 0.25, 0.7311], ["Ge", "2e", 0.6812, 0.25, 0.3031], ["P", "2e", 0.8235, 0.25, 0.8238]], "relaxed_in": "r²SCAN+rVV10", "starting_structure": "a calculated one from the Alexandria database", "slab": {"atoms": 30, "thickness_A": 26.6, "surface_cell": {"a": 4.25, "b": 7.52, "gamma": 90.0}}}, "ground_state": {"method": "r²SCAN+rVV10", "program": "dft", "energy_above_hull_meV_per_atom": 47, "magnetic_order": "none"}, "notes_on_the_results": {"notes": ["The remaining notes are on the crystal's structure and ground state.", "In r²SCAN+rVV10, a gap as narrow as this crystal's is often half the real one, or less."]}, "run_times": {"this_property": ["The learned potential PET-OMat, first guess at the structure, which DFT may not use (10 atoms): 8 s on 4 vCPUs (Intel Xeon).", "The learned potential PET-OMat, screening and relaxations of candidate slabs, 3 runs (at most 128 atoms): from 28 s (1 face) to 3.0 min (14 faces) on 16 vCPUs (Intel Xeon), summing to 4.2 min.", "r²SCAN+rVV10 relaxation in a fixed cell, 6 runs (18 k-points, cell with vacuum): from 9 s (20 atoms, 4 steps) to 35 s (30 atoms, 5 steps) on 16 vCPUs (AMD EPYC), summing to 2.2 min.", "r²SCAN+rVV10 single point, 7 runs: from 7 s (10 atoms, 140 k-points) to 21 s (30 atoms, 28 k-points, cell with vacuum) on 16 vCPUs, summing to 1.7 min.", "r²SCAN+rVV10 single point, 5 runs: from 15 s (10 atoms, 112 k-points) to 26 s (20 atoms, 8 k-points, cell with vacuum) on 4 vCPUs, summing to 1.7 min.", "r²SCAN+rVV10 single point with band energies, 3 runs (30 atoms, cell with vacuum): from 30 s (28 k-points, bands at 21 k-points) to 65 s (28 k-points, bands at 26 k-points) on 16 vCPUs, summing to 2.1 min.", "r²SCAN+rVV10 single point with band energies, 2 runs (10 atoms, bands at 1 k-point): 11 s (48 k-points) and 14 s (72 k-points) on 4 vCPUs (Intel Xeon).", "HSE06 single point with band energies (10 atoms, 48 k-points, bands at 4 k-points): 16 s on 16 vCPUs (AMD EPYC).", "HSE06 single point, 3 runs (20 atoms, cell with vacuum): from 24 s to 66 s (both of those: 8 k-points) on 16 vCPUs, summing to 2.3 min.", "Together these used 3.6 vCPU-hours.", "These runs were for 3 cuts of its faces together."]}}